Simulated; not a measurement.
{"formula": "Bi2Ga4O9", "space_group": "Pbam", "property": "band gap", "method": {"name": "HSE06, without phonons or spin–orbit coupling, but for the values that name the coupling", "program": "dft", "known_error": "In our tests on 56 compounds of Tl, Pb or Bi, HSE06 without spin–orbit coupling missed the measured gap by 0.5 eV on average, and was usually too wide."}, "notes": ["HSE06's band edges were sought on its k-mesh, at points where the ground state's bands lie at or near their edges, and where its own levels pointed to a narrower gap. So a place that symmetry doesn't fix is usually taken from those bands, and is only rough.", "The change that spin–orbit coupling makes to the gap is from HSE06 made self-consistent with it.", "HSE06's band edges weren't searched for again with the coupling, so its gap with that may really be narrower.", "In our tests on 16 gaps under 4 eV, HSE06 with the coupling was 0.2 eV narrower than measured on average, and it can be 1 eV narrower in an ionic crystal.", "Coordinates of k are in the reciprocal axes of the conventional cell."], "caution": "The crystal's structure or ground state is in some doubt; see the notes after the results.", "structure": {"cell": {"a": 7.965, "b": 8.311, "c": 5.906}, "sites": [["Bi", "4g", 0.1748, 0.3297, 0], ["Ga", "4e", 0, 0, 0.2582], ["Ga", "4h", 0.1492, 0.6632, 0.5], ["O", "2d", 0, 0.5, 0.5], ["O", "4g", 0.1473, 0.0685, 0], ["O", "4h", 0.1321, 0.0927, 0.5], ["O", "8i", 0.1301, 0.7929, 0.2433]], "relaxed_in": "r²SCAN", "starting_structure": "a calculated one from the Materials Project"}, "values": {"band_gap_eV": 4.24, "gap_type": "indirect", "valence_top_at": "near k = (0, 0.22, 0)", "conduction_bottom_at": "zone-boundary point k = (0, 0, 0.5)", "least_direct_gap_eV": 4.28, "least_direct_gap_at": "zone-boundary point k = (0, 0, 0.5)", "band_gap_with_spin_orbit_eV": 4.08, "least_direct_gap_with_spin_orbit_eV": 4.13}, "measured": ["Measured: band gap 2.75 eV (powder)."], "ground_state": {"method": "r²SCAN", "program": "dft", "energy_above_hull_meV_per_atom": 0, "band_gap_eV": 3.43, "band_gap_with_spin_orbit_eV": 3.27, "magnetic_order": "none"}, "notes_on_the_results": {"notes": ["The remaining notes are on the crystal's structure and ground state.", "The crystal's relaxation began in space group Pnma with 60 atoms in the primitive cell, and ended within 0.03 Å of the higher symmetry of space group Pbam.", "The ground state's band edges weren't searched for again with spin–orbit coupling, so its gap with that may be too wide."]}, "run_times": {"this_property": ["HSE06 single point with band energies, 2 runs (30 atoms, bands at 2 k-points): 26 s (16 k-points) and 62 s (12 k-points) on 16 vCPUs (AMD EPYC).", "HSE06+SOC single point with band energies (30 atoms, 12 k-points, bands at 2 k-points): 2.5 min on 32 vCPUs (AMD EPYC).", "Together these used 1.7 vCPU-hours."]}}